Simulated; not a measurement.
{"formula": "KBO2", "space_group": "R-3c", "property": "effective masses", "method": {"name": "r²SCAN without spin–orbit coupling or phonons, as the bare bands' conductivity masses, averaged over each edge's carriers at 300 K", "program": "The DFT code and BoltzTraP2 26.3.1", "known_error": "We have no test on bands as narrow as its holes', whose masses depend strongly on the functional, and whose real carriers often hop as small polarons, while in our tests the electrons' masses of 12 semiconductors were 8% off HSE06's."}, "notes": ["A carrier's mass is the harmonic mean over directions.", "The distance to the next band is the least at one k-point, among the states within 0.1 eV of the edge.", "The remaining notes are on the crystal's structure and ground state.", "The gap in r²SCAN is typically 20 to 30% too narrow, by our tests."], "values": {"electron_mass_mₑ": 0.58, "electron_masses_by_direction_mₑ": {"in the ab plane": 0.73, "along c": 0.41}, "electron_density_of_states_mass_mₑ": 0.59, "effective_density_of_conduction_states_at_300_K_per_cm3": 1.1e+19, "conduction_bottom_at": "Γ", "distance_to_the_next_conduction_band_eV": 2.16, "hole_mass_mₑ": 3.7, "hole_masses_by_direction_mₑ": {"in the ab plane": 2.6, "along c": 18}, "hole_density_of_states_mass_mₑ": 3.9, "effective_density_of_valence_states_at_300_K_per_cm3": 1.9e+20, "valence_top_at": "Γ", "distance_to_the_next_valence_band_eV": 0.06}, "structure": {"cell": {"a": 12.755, "c": 7.241}, "sites": [["K", "18e", 0.4391, 0, 0.25], ["B", "18e", 0.1132, 0, 0.25], ["O", "18e", 0.2163, 0, 0.25], ["O", "18e", 0.8917, 0, 0.25]], "relaxed_in": "r²SCAN", "starting_structure": "a measured one from the Crystallography Open Database"}, "ground_state": {"method": "r²SCAN", "program": "dft", "energy_above_hull_meV_per_atom": 0, "magnetic_order": "none"}, "run_times": {"this_property": ["r²SCAN single point with band energies, 5 runs (24 atoms, 28 k-points): from 7 s (bands at 26 k-points) to 31 s (bands at 320 k-points) on 16 vCPUs (AMD EPYC), summing to 79 s.", "BoltzTraP2, band interpolation and Boltzmann transport (24 atoms, 3 bands, 218 irreducible k-points): 3 s on 4 vCPUs (AMD EPYC).", "Together these used 21 vCPU-minutes."]}}